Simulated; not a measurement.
{"formula": "CaRhIrO6", "space_group": "P-31c", "property": "magnetocrystalline anisotropy and orbital moments", "method": {"name": "r²SCAN with spin–orbit coupling, in the projected form, by second variation, and then self-consistently, without the spins' canting", "program": "dft", "known_error": "Our tests hardly cover such a crystal, and so don't give its error. r²SCAN has no unique form for spins that can tilt. On 60 random magnets with small cells, in the DFT code but with older PAW data and coarser k-meshes, the spin–orbit part in its multicollinear form, which we trust less, differed from the projected form's by a median of 21%, and had the other sign for 6."}, "notes": ["These values belong to the calculated collinear order, which may well not be the real one, and another order would have others.", "With 4d and 5d ions we have set three insulators against measurements, whose sizes are uncertain by a factor of two or three. For SrRu₂O₆ and NaOsO₃ r²SCAN gave the measured easy axis, but a smaller size, by up to about five times, or fifteen with canting left out. For (NH₄)₂ReF₆, with rubidium standing in for its ammonium, it gave about twice the size that a powder's susceptibility suggests, and the other sign.", "The anisotropy is for 0 K, and includes the dipolar energy. We haven't tested the orbital moments against measurements.", "The remaining notes are on the crystal's structure and ground state.", "The magnetic orders were compared without spin–orbit coupling, which is strong on Rh and Ir, and can change which is lowest.", "r²SCAN can choose the wrong magnetic order, or give one to a crystal that really has none."], "caution": "The crystal's structure or ground state is in some doubt; see the notes after the results.", "structure": {"cell": {"a": 5.173, "c": 9.9}, "sites": [["Ca", "2b", 0, 0, 0], ["Rh", "2c", "1/3", "2/3", 0.25], ["Ir", "2d", "2/3", "1/3", 0.25], ["O", "12i", 0.0049, 0.3684, 0.644]], "relaxed_in": "r²SCAN", "starting_structure": "a calculated one from the Alexandria database"}, "values": {"anisotropy_constant_MJ_per_m3": 9.41, "anisotropy_energy_meV_per_magnetic_atom": 3.4, "easy_axis": "[0.71 0 1]", "hard_axis": "[1 0 −0.19]", "direction_is_clear_of_the_known_error": null, "orbital_moments_μB": {"spins along [0.71 0 1]": {"Rh": 0.047, "Ir": 0.007, "O": 0.013}, "spins along [120]": {"Rh": 0.087, "Ir": 0.042, "O": 0.01}}}, "ground_state": {"method": "r²SCAN", "program": "dft", "energy_above_hull_meV_per_atom": 38, "magnetic_order": "antiferromagnetic", "kind_of_order_is_decided_in_this_method": false}, "notes_on_the_results": {"notes": ["In the calculated order, spins are opposed in 1/3 of the Ir–Rh pairs at 2.99 Å. The real crystal's pattern can be another.", "These values may be far off, even in sign, since it is an insulator whose Rh has 3 of one spin's d orbitals, and 1 of the other's, over 80% full. If its 4d or 5d ion has four d electrons, as its orbitals' occupations suggest, spin–orbit coupling may really cancel the moment.", "Spin–orbit coupling is added to the collinear state by second variation, and then self-consistently. In r²SCAN the spin moments within atomic spheres are Rh ±0.58; Ir ±0.87; O ±0.27, ±0.24 and ±0.03 μB. The magnetic atoms are taken to be those of Rh and Ir. Without spin–orbit coupling, and on a rough k-mesh, the gap is about 0.3 eV. With the coupling, the narrowest in the self-consistent runs is 0.16 eV.", "The easiest direction comes out as [0.71 0 1]. Spins along [120] cost 3.37 meV per magnetic atom more, and along [1 0 −0.19], the hardest, 12.25. The barrier between the first two is K = 9.41 MJ/m³, to within about 0.03 from the k-points and their smearing. The order has less symmetry than the crystal, and this is for the domain whose spins are reversed by the shortest step along [110] and kept by that along a.", "In meV per magnetic atom, the energy along [120] less that along [0.71 0 1] is made of +3.14 from spin–orbit coupling in second variation, +0.22 from making it self-consistent and +0.00 from the dipolar fields between the atoms (without a sample's shape). Half the change in each element's spin–orbit energy is Ca +0.00, Rh −0.69, Ir +3.19, O +0.04. That splits what two elements cause together equally between them, and would add up to the first part if second order were exact.", "Orbital moments are means over a site's atoms, projected on orthogonalised (Löwdin) atomic orbitals, in second variation, and positive where parallel to the atom's spin.", "The dipolar part is summed over the spin density of the run without spin–orbit coupling. It leaves out each atom's field on itself, taking an atom to be all the points that lie nearest to it.", "In its projected form, r²SCAN sees the spin density only along the direction that is being tested, so a tilt of the spins away from that direction has no exchange field. Symmetry lets the spins cant when they lie along some of these directions. The projected form leaves out the energy of that canting, which can exceed the whole anisotropy, and reverse its sign. Second variation in the multicollinear form, which includes canting but can also give an ion a false anisotropy, above all one of spin ½, would make the whole energy along [120] less that along [0.71 0 1] +4.30 meV per magnetic atom, in place of +3.37.", "The finest k-mesh has 360 points, with a smearing of 0.05 eV. The directions are compared by their free energies at that smearing. The PAW data and the cutoff, of 627 eV, are the defaults of the DFT code.", "The remaining notes are on the crystal's structure and ground state.", "The magnetic order is undecided, since the states that were compared may fill their orbitals differently.", "In its magnetic order, a distortion strains the crystal by up to 1.1% and shifts atoms by up to 0.02 Å, which is averaged out in the structure that is given.", "The ground state's band edges weren't searched for again with spin–orbit coupling, so its gap with that may be too wide.", "Without a U, the gap in r²SCAN of a compound with moments on an open d shell can be several times too narrow."]}, "run_times": {"this_property": ["r²SCAN single point (36 atoms, 45 k-points, spin-polarised): 13 s on 16 vCPUs (Intel Xeon).", "NumPy and SciPy, dipolar sum over the spin density: 12 s on 16 vCPUs (Intel Xeon).", "r²SCAN single point with force-theorem magnetic anisotropy, continued from the converged state (36 atoms, 45 k-points, 360-point k-mesh for the non-self-consistent bands, spin-polarised): 3.9 min on 16 vCPUs (Intel Xeon).", "r²SCAN+SOC single point, 4 runs (36 atoms, 360 k-points, non-collinear): 7.6 to 9.7 min each on 16 vCPUs (Intel Xeon), summing to 35 min.", "r²SCAN single point with force-theorem magnetic anisotropy (36 atoms, 45 k-points, 360-point k-mesh for the non-self-consistent bands, spin-polarised): 5.2 min on 16 vCPUs (Intel Xeon).", "Together these used 12 vCPU-hours."]}}